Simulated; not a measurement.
{"formula": "Ag4NiF7", "space_group": "P-1", "property": "altermagnetism and spin splitting", "method": {"name": "r²SCAN+U (U = 2.4 eV on Ni)", "program": "dft", "known_error": "Its classing of a given order agreed with a second analysis for all 137 antiferromagnets in our tests, so it is as sure as the calculated order and structure."}, "notes": ["In the calculated order, spins are opposed in all of the Ni–Ni pairs at 3.87 Å and in none at 5.32 Å. The real crystal's pattern can be another.", "The remaining notes are on the crystal's structure and ground state.", "r²SCAN+U can choose the wrong magnetic order, or give one to a crystal that really has none."], "caution": "The crystal's structure or ground state is in some doubt; see the notes after the results.", "structure": {"cell": {"a": 3.868, "b": 5.321, "c": 8.202, "alpha": 74.99, "beta": 80.71, "gamma": 86.68}, "sites": [["Ag", "2i", 0.2637, 0.8289, 0.3873], ["Ag", "2i", 0.4725, 0.4017, 0.18], ["Ni", "1a", 0, 0, 0], ["F", "1d", 0.5, 0, 0], ["F", "2i", 0.0094, 0.365, 0.859], ["F", "2i", 0.092, 0.8951, 0.7765], ["F", "2i", 0.29, 0.2955, 0.477]], "relaxed_in": "r²SCAN+U (U = 2.4 eV on Ni)", "starting_structure": "a calculated one from the Alexandria database"}, "values": {"is_altermagnet": false, "largest_spin_moment_within_a_sphere_μB": 1.73}, "ground_state": {"method": "r²SCAN+U", "program": "dft", "energy_above_hull_meV_per_atom": 39, "magnetic_order": "antiferromagnetic"}, "notes_on_the_results": {"notes": ["It isn't an altermagnet, since a translation takes one spin's atoms to the other's, which makes the two spins' bands the same at every k-point. None of the orders that were searched is one.", "The remaining notes are on the crystal's structure and ground state.", "The crystal's relaxation began in space group C2/m with 12 atoms in the primitive cell, and didn't keep that symmetry.", "Against the structure on which the magnetic orders were first compared, the lowest one's relaxation strains the crystal by up to 6.5% and shifts atoms by up to 0.24 Å.", "The ground state's Fermi level lies about 0.2 eV below a gap of about 1.4 eV, with 2 holes between them for every 24 atoms.", "The crystal comes out as a metal with its U, which suits insulators: a U favours moments, and an order of charges or orbitals that would open a gap can be missed."]}}